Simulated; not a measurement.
{"formula": "La2MgIn8", "space_group": "P4/mmm", "property": "electric field gradients and quadrupole couplings", "method": {"name": "r²SCAN", "program": "dft", "known_error": "In our tests on 74 crystals, 83 quadrupole couplings of various elements lay typically 10% from the measured ones, and within 25% four times in five, though small ones can be far off."}, "notes": ["The gradients are for atoms at rest. Vzz is the tensor's principal value of largest size. A coupling is the size of eQVzz/h, for the isotope's tabulated quadrupole moment Q (Stone, IAEA, INDC(NDS)-0833, 2021). A site's number counts its element's sites in the structure's order.", "Spin–orbit coupling is left out, which can move the gradients at and beside In. In our tests it moved some heavy elements' by next to nothing, and Bi's in Bi₂Se₃ by over half."], "caution": "Some of these results are doubtful; see the notes after them.", "structure": {"cell": {"a": 4.893, "c": 12.397}, "sites": [["La", "2g", 0, 0, 0.3113], ["Mg", "1a", 0, 0, 0], ["In", "2e", 0, 0.5, 0.5], ["In", "2h", 0.5, 0.5, 0.3111], ["In", "4i", 0, 0.5, 0.1289]], "relaxed_in": "r²SCAN", "starting_structure": "a calculated one from the Alexandria database"}, "values": {"sites": {"La": {"Vzz_1e21_V_per_m2": -1.96, "asymmetry": 0.0, "isotope": "139La", "quadrupole_coupling_size_MHz": 9.78, "highest_NQR_line_MHz": 2.1}, "Mg": {"Vzz_1e21_V_per_m2": -0.31, "asymmetry": 0.0, "isotope": "25Mg", "quadrupole_coupling_size_MHz": 1.51, "highest_NQR_line_MHz": 0.453}, "In1": {"Vzz_1e21_V_per_m2": 11.8, "asymmetry": 0.08, "Vzz_axis": "at right angles to c", "isotope": "115In", "quadrupole_coupling_size_MHz": 221, "highest_NQR_line_MHz": 36.8}, "In2": {"Vzz_1e21_V_per_m2": 10.8, "asymmetry": 0.0, "Vzz_axis": "along c", "isotope": "115In", "quadrupole_coupling_size_MHz": 202, "highest_NQR_line_MHz": 33.7}, "In3": {"Vzz_1e21_V_per_m2": 13.2, "asymmetry": 0.22, "Vzz_axis": "at right angles to c", "isotope": "115In", "quadrupole_coupling_size_MHz": 246, "highest_NQR_line_MHz": 40.8}}}, "ground_state": {"method": "r²SCAN", "program": "dft", "energy_above_hull_meV_per_atom": 25, "magnetic_order": "none"}, "notes_on_the_results": {"notes": ["By Löwdin's projections, In1's p orbital along the axis of Vzz holds 0.53 electrons, and the two across it 0.68 each on average; In2's p orbital along the axis of Vzz holds 0.53 electrons, and the two across it 0.68 each on average; In3's p orbital along the axis of Vzz holds 0.54 electrons, and the two across it 0.78 each on average. These counts move charge from anions to cations, so they compare only between sites with like neighbours, and to about 0.03 electron. In our tests such counts followed large changes of a gradient, but not always those of about 10%.", "At La and Mg, a coarser mesh of k-points may change the gradient by up to a quarter, or by 0.04 × 10²¹ V/m² where it is small."]}, "run_times": {"this_property": ["r²SCAN single point with electric field gradients (11 atoms, 648 k-points): 12 s on 16 vCPUs (AMD EPYC).", "r²SCAN single point with electric field gradients (11 atoms, 294 k-points): 21 s on 4 vCPUs (AMD EPYC).", "r²SCAN single point (11 atoms, 294 k-points): 31 s on 4 vCPUs (AMD EPYC).", "Together these used 6.7 vCPU-minutes."]}}